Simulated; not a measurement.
{"formula": "C11H13FN2O5", "space_group": "P-1", "property": "band gap under pressure", "method": {"name": "r²SCAN+rVV10, from cells of slightly less and more volume with the shape and atoms relaxed, at 0 K", "program": "dft", "known_error": "In our tests of r²SCAN on nine mostly stiff crystals without moments, the gap's dE/d ln V was on average 1.0 eV from the measured one and its dE/dP 7 meV per GPa, though a soft crystal's error per GPa can be many times that."}, "notes": ["Its molecules, chains or layers are only weakly bound to one another, so the modulus, and any slope per GPa, is rough.", "The remaining notes are on the crystal's structure and ground state.", "In a crystal of molecules, the gap in r²SCAN+rVV10 was typically 35 to 45% narrower than by G₀W₀ in our tests."], "values": {"gap_slope_with_pressure_meV_per_GPa": -119, "gap_slope_with_log_volume_eV": 1.77, "least_direct_gap_slope_with_log_volume_eV": 1.8, "hydrostatic_bulk_modulus_GPa": 14.9}, "structure": {"cell": {"a": 7.13, "b": 7.495, "c": 10.572, "alpha": 94.14, "beta": 94.2, "gamma": 102.59}, "sites": [["C", "2i", 0.0034, 0.2128, 0.23], ["C", "2i", 0.0331, 0.7583, 0.9948], ["C", "2i", 0.068, 0.1946, 0.1057], ["C", "2i", 0.1896, 0.662, 0.4158], ["C", "2i", 0.2601, 0.6606, 0.8631], ["C", "2i", 0.307, 0.6222, 0.3076], ["C", "2i", 0.3068, 0.6434, 0.0911], ["C", "2i", 0.3343, 0.2083, 0.6279], ["C", "2i", 0.4261, 0.9422, 0.2391], ["C", "2i", 0.4708, 0.7958, 0.1523], ["C", "2i", 0.4805, 0.7748, 0.2915], ["H", "2i", -0.0087, 0.7693, 0.0909], ["H", "2i", 0.0573, 0.5553, 0.4118], ["H", "2i", 0.1508, 0.795, 0.4082], ["H", "2i", 0.198, 0.1464, 0.0935], ["H", "2i", 0.2062, 0.6947, 0.6745], ["H", "2i", 0.2167, 0.1144, 0.6669], ["H", "2i", 0.2531, 0.1538, 0.4431], ["H", "2i", 0.2997, 0.3437, 0.6262], ["H", "2i", 0.279, 0.9583, 0.2415], ["H", "2i", 0.3547, 0.4941, 0.3191], ["H", "2i", 0.3645, 0.5264, 0.0582], ["H", "2i", 0.426, 0.743, 0.5319], ["H", "2i", 0.464, 0.9322, 0.7436], ["O", "2i", 0.0763, 0.1678, 0.3292], ["O", "2i", 0.1853, 0.6041, 0.1895], ["O", "2i", 0.2976, 0.659, 0.5337], ["O", "2i", 0.359, 0.1381, 0.5022], ["O", "2i", 0.4018, 0.5969, 0.8489], ["N", "2i", 0.1576, 0.7138, 0.764], ["N", "2i", 0.1933, 0.6889, 0.982], ["F", "2i", 0.3671, 0.1669, 0.9119]], "relaxed_in": "r²SCAN+rVV10", "starting_structure": "a measured one from the Crystallography Open Database"}, "ground_state": {"method": "r²SCAN+rVV10", "program": "dft", "energy_above_hull_meV_per_atom": 272, "band_gap_eV": 3.54, "magnetic_order": "none"}, "notes_on_the_results": {"notes": ["With 2% less and more volume (steps of 0.02 in ln V), and the shape and atoms relaxed, the pressure changes by +0.32 and −0.27 GPa, which is a bulk modulus of 14.9 GPa. Each 1% of volume changes a by 0.32%, b by 0.65% and c by 0.06%, and the angles too.", "The r²SCAN+rVV10 gap changes by −35 meV when squeezed and by +36 meV when stretched, so dE/d ln V is 1.77 eV and dE/dP is −118.7 meV per GPa.", "The least direct gap changes by −36 meV when squeezed and by +36 meV when stretched, so its dE/d ln V is 1.80 eV and its dE/dP is −120.5 meV per GPa."]}, "run_times": {"this_property": ["r²SCAN+rVV10 relaxation in a fixed cell, 11 runs (64 atoms, 80 k-points): from 20 s (1 step) to 4.5 min (10 steps) on 16 vCPUs, summing to 24 min.", "r²SCAN+rVV10 single point with band energies, 3 runs (64 atoms, 18 k-points, bands at 37 k-points): 9 to 18 s each on 16 vCPUs, summing to 37 s.", "Together these used 6.5 vCPU-hours."]}}